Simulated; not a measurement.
{"formula": "Ag2GaAlTe4", "space_group": "I-4", "property": "doping limits", "method": {"name": "r²SCAN+rVV10 supercells of the charged native defects, at one k-point, corrected for their size, and set against HSE06's band edges", "program": "VASP 6.6.1, with our DFT code for the band edges and the permittivity, and pydefect 0.10.1 for the correction", "known_error": "Where two crystals' limits differed by 0.75 eV or more, the one with the lower value had reached the higher measured carrier density in 26 of 26 p-type pairs, mostly against three oxides, and 36 of 47 n-type ones, and in wide gaps the limits can be too hopeful by 0.7 eV or more."}, "notes": ["A limit is the Fermi level at which the first of these native defects costs nothing, and says nothing of whether a dopant dissolves or is shallow.", "The remaining notes are on the crystal's structure and ground state.", "r²SCAN+rVV10 puts Cu's and Ag's filled d levels too high, so such a compound's gap is typically 0.6 to 1.1 eV too narrow, and can close.", "With spin–orbit coupling a gap in r²SCAN+rVV10 is usually too narrow, so it needn't be nearer the real one than the gap without."], "structure": {"cell": {"a": 6.339, "c": 12.021}, "sites": [["Ag", "2a", 0, 0, 0], ["Ag", "2c", 0, 0.5, 0.25], ["Ga", "2b", 0, 0, 0.5], ["Al", "2d", 0, 0.5, 0.75], ["Te", "8g", 0.2305, 0.25, 0.6254]], "relaxed_in": "r²SCAN+rVV10", "starting_structure": "a calculated one from the Open Quantum Materials Database"}, "values": {"host_band_gap_eV": 1.64, "p_type_limit_above_valence_band_eV": -0.24, "n_type_limit_below_conduction_band_eV": 0.79, "growth_for_these_limits": "the best for each doping"}, "ground_state": {"method": "r²SCAN+rVV10", "program": "our DFT code", "energy_above_hull_meV_per_atom": 1, "magnetic_order": "none"}, "notes_on_the_results": {"notes": ["The limits are from vacancies of Ag, Ga, Al and Te; interstitial Ag, Ga, Al and Te; the antisites Te on Ag, Te on Ga, Te on Al, Ag on Te, Ga on Te, Ga on Ag, Al on Te, Al on Ag, Ag on Ga, Ag on Al and Ga on Al. Net charges are in brackets, with any spin. With its electrons paired, each is taken at its usual charges, or, if it has none, at growing charges of both signs, up to one that is too great for it, and beyond 4 only as far as its ions' full charges lead. Unpaired electrons are tried where one of those states has a level for them. A listed state needn't be the defect's stable one anywhere in the gap, and at a high charge may include carriers that the host traps beside it. The supercell has 48 atoms, and its images lie 11.7 Å apart. There, at one mean-value k-point, away from Γ, VASP relaxed 95 defect structures with PBEsol, and then, with r²SCAN+rVV10, each defect's best at each charge that it held. A relaxation stops, often at its first step in the second functional, once it is predicted to gain under 4 meV more in the first or 8 meV in the second, and that gain is counted. One that runs out of steps may have up to 50 meV left. The size correction (after Kumagai and Oba) uses a static permittivity of 10.6 to 10.8 by axis.", "Aligned by the mean electrostatic potential, HSE06's valence-band top lies 0.29 eV below r²SCAN+rVV10's, and its conduction-band bottom 0.18 eV above r²SCAN+rVV10's, whose gap is 1.18 eV with the supercell's settings. These values leave out spin–orbit coupling, which narrows the ground state's gap by 0.17 eV. The chemical potentials are bounded by the crystal's competing phases, calculated in our DFT code with r²SCAN+rVV10 at 0 K. Any lower form of its own formula is ignored.", "p-type limit: −0.24 eV, counted from the valence-band top into the gap, and so inside the band. Only with the Fermi level there would Ga on Ag (2+) cost nothing. By HSE06's edges that is too near the edge to tell whether p-type doping is hindered. This is in the growth that favours p-type doping most, with chemical potentials, counted from the elements at 0 K, of −0.12 eV for Ag, −1.08 eV for Ga, −1.47 eV for Al and 0.00 eV for Te, in equilibrium with elemental Te, solid AgAlTe₂ from the Materials Project, solid AgGaTe₂ from the Materials Project and solid Ag₂Te from the Materials Project.", "In that growth, with the Fermi level at the valence-band top, the formation energies, in the order in which the donors would pin it, are 0.49 eV for Ga on Ag (2+), 0.51 eV for Al on Ag (2+), 0.36 eV for interstitial Ag (+), 2.02 eV for interstitial Al (3+), 2.06 eV for Te on Ag (3+), 1.45 eV for Te on Ag (2+, spin 1/2), 2.28 eV for Te on Al (3+), 1.55 eV for Te on Al (2+, spin 1/2), 2.35 eV for Te on Ga (3+), 1.59 eV for Te on Ga (2+, spin 1/2), 2.62 eV for interstitial Ga (3+), 1.08 eV for Te on Al (+), 2.20 eV for interstitial Ga (2+, spin 1/2), 2.24 eV for the Te vacancy (2+), 1.12 eV for Te on Ga (+), 1.16 eV for Ga on Ag (+, spin 1/2), 2.38 eV for interstitial Al (2+, spin 1/2), 1.24 eV for Te on Ag (+), 4.24 eV for Ga on Te (3+), 1.57 eV for Al on Ag (+, spin 1/2), 4.95 eV for Al on Te (3+), 3.52 eV for Ga on Te (2+, spin 1/2), 2.04 eV for interstitial Ga (+), 4.25 eV for Al on Te (2+, spin 1/2), 2.25 eV for Ag on Te (+), 2.93 eV for the Te vacancy (+, spin 1/2), 3.04 eV for Ga on Te (+) and 3.78 eV for Al on Te (+). Where a defect costs more at a greater charge, by these energies it never takes that charge with the Fermi level in the gap. Ga on Ag (2+) has 4 Te at 2.69 Å, where Ag had 4 Te at 2.78 Å.", "n-type limit: 0.79 eV, counted from the conduction-band bottom into the gap. With the Fermi level there, the Ag vacancy (−) costs nothing. This is in the growth that favours n-type doping most, with chemical potentials, counted from the elements at 0 K, of 0.00 eV for Ag, −0.72 eV for Ga, −1.10 eV for Al and −0.24 eV for Te, in equilibrium with elemental Ag, solid AgAlTe₂ from the Materials Project, solid AgGaTe₂ from the Materials Project and solid Ag₂Te from the Materials Project.", "In that growth, with the Fermi level at the conduction-band bottom, the formation energies, in the order in which the acceptors would pin it, are −0.79 eV for the Ag vacancy (−), −0.85 eV for Ag on Al (2−), −0.82 eV for Ag on Ga (2−), −0.84 eV for the Al vacancy (3−), −0.68 eV for the Ga vacancy (3−), −0.31 eV for the Al vacancy (2−, spin 1/2), −0.10 eV for Ag on Al (−, spin 1/2), −0.17 eV for the Ga vacancy (2−, spin 1/2), −0.04 eV for Ag on Ga (−, spin 1/2), 0.70 eV for Ga on Al (2−), 0.38 eV for Ga on Al (−, spin 1/2), 1.77 eV for Ag on Te (3−), 1.28 eV for the Te vacancy (2−), 2.94 eV for Ga on Te (3−), 2.98 eV for interstitial Te (3−, spin 1/2), 2.03 eV for Ga on Te (2−, spin 1/2), 2.38 eV for interstitial Te (2−), 3.73 eV for Al on Te (3−), 2.93 eV for Al on Te (2−, spin 1/2), 1.60 eV for the Te vacancy (−, spin 1/2), 1.89 eV for Ag on Te (−), 1.93 eV for Ga on Te (−), 2.58 eV for interstitial Te (−, spin 1/2) and 2.71 eV for Al on Te (−). Where a defect costs more at a greater charge, by these energies it never takes that charge with the Fermi level in the gap. Around the Ag vacancy (−), its 4 nearest Te (at first 2.77 Å away) move about 0.2 Å inwards.", "Ag on Te (3+), Ag on Te (2+), Ga on Te (5+), Ga on Te (4+), Al on Te (5+) and Al on Te (4+) are left out, since each doesn't hold that charge here, and takes electrons from the valence band or from distant atoms. Ag on Te (2−) is left out, since it doesn't hold that charge here, and gives electrons to the conduction band or to distant atoms. Whether a defect holds a charge was tested only in PBEsol or r²SCAN, so a state that is left out might be held with the Fermi level between r²SCAN's band edge and HSE06's. The p-type limit lies beyond r²SCAN's own band edge, so such a state could pin the Fermi level sooner. A hole or an electron in a wide orbital that is made of a band's own states is taken to move with that band's edge from r²SCAN to HSE06. The formation energies above include that change, which is 0.58 eV for interstitial Ga (3+), 0.29 eV for interstitial Ga (2+, spin 1/2), 0.58 eV for Te on Ga (3+), 0.29 eV for Te on Ga (2+, spin 1/2), 0.58 eV for Te on Al (3+), 0.29 eV for Te on Al (2+, spin 1/2), 0.58 eV for Ga on Te (3+), 0.29 eV for Ga on Te (2+, spin 1/2), 0.58 eV for Al on Te (3+), 0.29 eV for Al on Te (2+, spin 1/2), 0.36 eV for Ga on Te (3−) and 0.36 eV for Al on Te (3−)."]}, "run_times": {"this_property": ["Our DFT code, r²SCAN single point, 2 runs (8 atoms): 11 s (36 k-points) and 14 s (144 k-points) on 4 vCPUs.", "Our DFT code, r²SCAN single point with band energies, 3 runs (8 atoms): from 9 s (75 k-points, bands at 4 k-points) to 19 s (36 k-points, bands at 62 k-points) on 4 vCPUs (AMD EPYC), summing to 39 s.", "Our DFT code, HSE06 single point with band energies (8 atoms, 75 k-points, bands at 4 k-points): 2.1 min on 16 vCPUs (AMD EPYC).", "Our DFT code, r²SCAN DFPT Γ-point phonons, permittivity and Born charges with their ground state (8 atoms, 5×5×5 k-mesh, 7×7×7 k-mesh for the density and further k-points of its own for the field's response): 86 s on 16 vCPUs (AMD EPYC).", "pydefect, finite-size charge corrections, 149 runs: 2 to 3 s each on 4 vCPUs, summing to 5.0 min.", "Its runs, timed or not, include those on the perfect crystal, and any on an element, but not those behind its hull of competing phases."]}}